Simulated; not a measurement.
{"formula": "Cu2CoSiO5", "space_group": "C2/m", "property": "refractive index and optical absorption", "method": {"name": "r²SCAN+U by independent particles, moved to HSE06's gap, without excitons, local fields, phonons or spin–orbit coupling", "program": "dft", "known_error": "We have no test on magnets, and in our tests on 54 other crystals with direct gaps over 1.2 eV, it missed the refractive index measured below the gap by 3% on average."}, "notes": ["The onsets share the error of HSE06's gap. In our tests on 44 magnetic insulators of 3d metals, HSE06 missed the measured gap, mostly an edge of absorption, by 0.7 eV on average, and was usually too wide.", "The remaining notes are on the crystal's structure and ground state.", "r²SCAN binds monovalent Cu in oxides too weakly against divalent Cu and the metal, by about 0.1 eV for each Cu atom in our test against measurement. So it makes Cu₂O unstable against CuO and Cu, though the real one is stable.", "r²SCAN+U can choose the wrong magnetic order, or give one to a crystal that really has none."], "caution": "Some of these results are doubtful; see the notes after them.", "structure": {"cell": {"a": 9.453, "b": 6.26, "c": 7.899, "beta": 118.43}, "sites": [["Cu", "4e", 0.25, 0.25, 0], ["Cu", "4i", 0.1109, 0, 0.199], ["Co", "4h", 0, 0.2647, 0.5], ["Si", "4i", 0.2724, 0, 0.651], ["O", "4i", 0.1082, 0, 0.4378], ["O", "4i", 0.1272, 0, 0.9681], ["O", "4i", 0.4346, 0, 0.6312], ["O", "8j", 0.2464, 0.218, 0.7482]], "relaxed_in": "r²SCAN+U (U = 2.3 eV on Co)", "starting_structure": "a calculated one from the Open Quantum Materials Database"}, "values": {"refractive_index_at_long_wavelengths": 1.9, "electronic_permittivity": 3.61, "refractive_index_at_589_nm": 1.96, "refractive_index_at_589_nm_by_polarisation": {"at 51° from c": 1.92, "at 15° from b": 1.97, "at 22° from a": 1.99}, "birefringence_at_long_wavelengths": 0.061, "birefringence_at_589_nm": 0.068, "abbe_number": 17, "onset_of_direct_absorption_at_1_per_μm_eV": 3.53, "onset_above_band_gap_eV": 0.13, "onset_of_direct_absorption_at_10_per_μm_eV": 3.59, "direct_absorption_at_589_nm_per_μm": 0, "efficiency_of_an_ideal_solar_cell_0.5_μm_thick_by_direct_absorption_percent": 1.2}, "ground_state": {"method": "r²SCAN+U", "program": "dft", "energy_above_hull_meV_per_atom": 37, "magnetic_order": "antiferromagnetic"}, "notes_on_the_results": {"notes": ["Every transition is moved up by 2.35 eV, which makes the least direct gap 3.48 eV, as in HSE06. The band gap in HSE06 is 3.41 eV, and without phonons nothing is absorbed between the two.", "The transition across r²SCAN+U's least direct gap is forbidden or nearly so: its Kane energy 2|p|²/m is under 0.01 eV. No transition at that point up to 3.0 eV higher has a mean Kane energy of 1 eV.", "Some polarisation reaches 1 per μm at 3.49 eV, and at 3.58 eV all of them do, a spread of 0.09 eV. The first polarisation lies at 44° from a and the last at 17° from c, 63° apart.", "Up to 10 eV, the mean ε₂, smoothed, has peaks of 2.8 at 4.1 eV, 2.0 at 4.6 eV and 1.9 at 7.5 eV.", "The shift exceeds the gap that it corrects, so the strength of the absorption near the edge is uncertain. Where that absorption is strong, the index is uncertain too, even at long wavelengths. In a magnet one shift for all transitions is crude, and those within an ion's own shell, which colour many such crystals, are missing. Its magnetic order, with its orbitals, has less symmetry than the given structure, and so adds to any difference between polarisations. Domains, or warmth, would average that part out.", "The remaining notes are on the crystal's structure and ground state.", "In its magnetic order, a distortion shifts atoms by up to 0.04 Å, which is averaged out in the structure that is given.", "The crystal has moments on Cu, which has no U, and in our tests on such compounds the gap in r²SCAN+U was typically a third of HSE06's."]}, "run_times": {"this_property": ["HSE06 single point with band energies (36 atoms, 24 k-points, bands at 5 k-points, spin-polarised): 91 s on 32 vCPUs (AMD EPYC).", "r²SCAN+U single point with independent-particle optics, 2 runs (36 atoms, 96 k-points, spin-polarised): 4.2 min (1 k-point for the optics, 65 empty bands) and 79 min (115 empty bands) on 16 vCPUs (AMD EPYC).", "Together these used 23 vCPU-hours."]}}